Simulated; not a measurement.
{"formula": "Sc6Ga2CO", "space_group": "P4/mmm", "property": "surface energy and work function", "of": {"face": "(1 0 1)", "terminations": ["ScGa, with Sc2C at 0.97 Å beneath it as cut", "Sc2O, with ScGa at 1.00 Å beneath it as cut"]}, "method": {"name": "r²SCAN on a slab", "program": "dft", "known_error": "In our r²SCAN tests, work functions were 0.2 eV too low on average and up to 0.7 (37 faces of 16 crystals), and five elements' mean surface energies within 21% of measurement; compounds' are untested."}, "notes": ["The surface stress is rough: in our test on one face of a metal, it went from 0.8 to 1.9 N/m with the mesh and the thickness.", "The cut breaks 23.1 Sc–Ga (3.08 to 3.15 Å), 23.1 Sc–Sc (3.11 to 3.12 Å), 4.6 Sc–O (2.20 Å) and 2.3 Sc–C (2.20 Å) bonds per nm², for the two new faces together.", "The slab's two sides differ, so its energy and stress are their means, and any pair of numbers is in the order of the terminations.", "The slab is bare and stoichiometric. A learned potential (PET-OMat) chose its cut and starting positions, from which r²SCAN relaxed it, with its middle held. A reconstruction may have been missed, and no other thickness was tried."], "values": {"mean_surface_energy_J_per_m2": 1.67, "work_function_eV": [3.56, 2.49], "mean_tensile_surface_stress_averaged_over_directions_N_per_m": 1.3, "outer_atoms_move_out_from_slab_middle_A": [{"Sc": -0.06, "Ga": -0.39}, {"Sc": -0.13, "O": -0.13}]}, "structure": {"cell": {"a": 4.404, "c": 8.801}, "sites": [["Sc", "2e", 0, 0.5, 0.5], ["Sc", "2f", 0, 0.5, 0], ["Sc", "2g", 0, 0, 0.2495], ["Ga", "2h", 0.5, 0.5, 0.2555], ["C", "1a", 0, 0, 0], ["O", "1b", 0, 0, 0.5]], "relaxed_in": "r²SCAN", "starting_structure": "a calculated one from the Alexandria database", "slab": {"atoms": 30, "thickness_A": 11.8, "surface_cell": {"a": 4.4, "b": 9.84, "gamma": 90.0}}}, "ground_state": {"method": "r²SCAN", "program": "dft", "energy_above_hull_meV_per_atom": 23, "magnetic_order": "none"}, "notes_on_the_results": {"notes": ["Another cut of this face gives 1.65 J/m², as the mean of its two sides.", "Another cut of this face gives 1.67 J/m².", "The remaining notes are on the crystal's structure and ground state.", "The crystal lies 23 meV per atom above another structure of this formula, one built by analogy with a form of Sc₆Al₂CO, in space group Fm-3m."]}, "run_times": {"this_property": ["The learned potential PET-OMat, first guess at the structure, which DFT may not use (10 atoms): 9 s on 4 vCPUs (AMD EPYC).", "The learned potential PET-OMat, screening and relaxations of candidate slabs, 3 runs (at most 112 atoms): from 24 s (1 face) to 5.5 min (12 faces) on 16 vCPUs (AMD EPYC), summing to 6.9 min.", "r²SCAN relaxation in a fixed cell, 5 runs (cell with vacuum): from 26 s (30 atoms, 45 k-points, 4 steps) to 3.7 min (60 atoms, 20 k-points, 7 steps) on 16 vCPUs, summing to 7.3 min.", "r²SCAN single point, 9 runs: from 7 s (10 atoms, 1,352 k-points) to 1.7 min (60 atoms, 42 k-points, cell with vacuum) on 16 vCPUs, summing to 5.3 min.", "Together these used 5.2 vCPU-hours.", "These runs were for 5 cuts of its faces together."]}}